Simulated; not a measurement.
{"formula": "SrTeSe2", "space_group": "Pm", "property": "spontaneous polarisation and its reversal", "method": {"name": "r²SCAN+rVV10, with a search for a non-polar structure from which the Berry phase could be followed, at 0 K", "program": "The DFT code, with our own scripts for that search", "known_error": "In our tests on eight crystals a second program repeated the reference's energy within about 4 meV per atom, but those references all had sound paths to their crystals, and lay less than 200 meV per atom above them."}, "notes": ["The reference was relaxed with its symmetry held, and is given with its own axes, origin and order of sites.", "The search went on to far references, which take a large shear, or a shift of over 1.2 Å for some atom or 0.56 Å as a root mean square.", "Of three far references that were found, DFT was given only the two that a learned potential, PET-OMat, chose after relaxing each itself. No value here is the potential's.", "References were sought only in the crystal's primitive cell. An antipolar order that needs a larger cell wasn't tried, and could lie far lower, even below the crystal.", "The values leave out spin–orbit coupling.", "The remaining notes are on the crystal's structure and ground state.", "Without spin–orbit coupling, a narrow gap in r²SCAN+rVV10 of a compound of Sb, Te, Hg or Tl can be too wide as well as too narrow.", "With spin–orbit coupling a gap in r²SCAN+rVV10 is usually too narrow, so it needn't be nearer the real one than the gap without."], "caution": "Some of these results are doubtful; see the notes after them.", "structure": {"cell": {"a": 4.434, "b": 7.746, "c": 7.077, "beta": 92.34}, "sites": [["Sr", "1a", 0, 0, 0], ["Sr", "1b", 0.0126, 0.5, 0.3013], ["Te", "1a", 0.2559, 0, 0.4734], ["Te", "1b", 0.3258, 0.5, 0.8731], ["Se", "2c", -0.0094, 0.25, 0.6492], ["Se", "2c", 0.5133, 0.2546, 0.1405]], "relaxed_in": "r²SCAN+rVV10", "starting_structure": "a calculated one from the Alexandria database"}, "values": {"spontaneous_polarisation_μC_per_cm2": null, "switching_barrier_upper_bound_meV_per_atom": null, "polar_well_depth_upper_bound_meV_per_atom": null, "ideal_switching_field_upper_bound_MV_per_cm": null, "reference_energy_above_the_crystal_meV_per_atom": 106, "reference_structure": {"space_group": "P2_1/m", "cell": {"a": 4.455, "b": 7.769, "c": 6.847, "beta": 91.6}, "sites": [["Sr", "2e", 0.0038, 0.25, 0.6535], ["Te", "2e", 0.3433, 0.25, 0.1922], ["Se", "2a", 0, 0, 0], ["Se", "2d", 0.5, 0, 0.5]]}}, "ground_state": {"method": "r²SCAN+rVV10", "program": "dft", "energy_above_hull_meV_per_atom": 56, "magnetic_order": "none"}, "notes_on_the_results": {"notes": ["No polarisation or barrier is given. The reference is a non-polar structure halfway to the reversed crystal, but it has no gap, or one under 0.15 eV, in r²SCAN+rVV10 (whose gaps are usually too narrow). Each atom is taken straight to a nearby place of its kind in the reversed copy, so routes on which a group turns far, and most on which layers slide, aren't tried.", "With no path to it, a reference this high says little of how firmly the crystal is polar, and no depth is given for the polar well.", "A far one, in space group P2_1/m, lies 89.7 meV per atom above the crystal. It gives no polarisation, since on the way to it the gap closes, or falls under 0.15 eV, in r²SCAN+rVV10 (whose gaps are usually too narrow).", "A far one, in space group P2/m, lies 135 meV per atom above the crystal. It gives no polarisation, since it has no gap, or one under 0.15 eV, in r²SCAN+rVV10 (whose gaps are usually too narrow)."]}, "run_times": {"this_property": ["r²SCAN+rVV10 relaxation, 6 runs (8 atoms): from 12 s (72 k-points, 2 steps) to 45 s (84 k-points, 17 steps) on 16 vCPUs (Intel Xeon), summing to 2.5 min.", "r²SCAN+rVV10 single point, 2 runs (8 atoms): 19 s (384 k-points) and 27 s (400 k-points) on 16 vCPUs (Intel Xeon).", "r²SCAN+rVV10 single point (8 atoms, 144 k-points): 21 s on 4 vCPUs (Intel Xeon).", "The learned potential PET-OMat, screening of polarisation-switching paths (8 atoms, 3 paths): 17 s on 4 vCPUs (AMD EPYC).", "r²SCAN+rVV10 single point with band energies (8 atoms, 45 k-points, bands at 105 k-points): 15 s on 16 vCPUs (Intel Xeon).", "r²SCAN+rVV10 single point with band energies, 2 runs (8 atoms, 45 k-points): 10 s (bands at 20 k-points) and 25 s (bands at 46 k-points) on 4 vCPUs (Intel Xeon).", "r²SCAN+rVV10 single point with Berry-phase polarisation, 6 runs (8 atoms, 270 k-points): 13 to 22 s each on 16 vCPUs (Intel Xeon), summing to 1.8 min.", "r²SCAN+rVV10 single point with Berry-phase polarisation, stopped by an error, 2 runs (8 atoms, 270 k-points): 68 s to 2.1 min each on 16 vCPUs (Intel Xeon).", "Together these used 2.4 vCPU-hours."]}}